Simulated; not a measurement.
{"material": "amorphous Al₅₈Hf₃₇Ti₅ oxide", "family": "amorphous high-κ oxides", "design": {"base": "Al", "second": "Hf", "second_percent": 37, "third": "Ti", "third_percent": 5, "fourth": null, "fourth_percent": 0, "nitrogen": 0}, "nominal_atomic_percent": {"Al": 21.4, "Hf": 13.65, "O": 63.1, "Ti": 1.85}, "method": "One cell of this glass, which learned potentials quenched from the melt and DFT then relaxed. One cell's values scatter about the glass's. Springs kept the hot anions from pairing. So fast a quench leaves more disorder than a real glass has, and the composition may really crystallise or unmix. VASP then calculated the cells in r²SCAN+rVV10 at one k-point, without spin. A cell counts as relaxed if no force is over 0.15 eV/Å. A learned potential proposes how the ions follow a strain or a field, and directions in which it slides are pinned. That can leave one cell's modulus a fifth too high. The moduli are Voigt's averages, an upper bound. Neighbours are counted within 1.32 times the cation's usual distance to its three nearest anions, and their means are over the cations. The mean bond length averages each kind of bond's median. The formation energy is from the elements' crystals and molecules, whose runs had their own cutoff and k-meshes, with no correction. The electrons' responses are plain r²SCAN's. The spectrum is of independent electrons on a finer mesh, with the empty bands raised by HSE06's shift. Tauc's line is fitted where α is 30,000 to 200,000 per cm, and no gap is given where it ends well below the cells' lowest transitions. The index is at 633 nm, from ε∞ in a finite field, with that spectrum's dispersion.", "check_against_measurements": {"summary": "Against measurements on dense films and bulk glasses of oxides and oxynitrides, this method's mean error, and its root-mean-square error in a change, were: density 1% low and 5% (45 cases); Young's modulus 18% low and 21% (29 cases); index 1% high and 3% (34 cases); dielectric constant κ 3% low and 37% (76 cases); Tauc gap 13% low and 23% (31 cases, and 1 with no value). Over amorphous materials of all sorts, they were 1% high and 2% for 50 bond lengths, and 1% high and 13% for 53 coordination numbers. No formation energy or thermal conductivity was compared.", "properties": {"density": {"bar": "met", "least_change_taken_as_resolved": "12%"}, "Young's modulus": {"bar": "missed, with an error in a change of 21% (23% among films), against a bar of 11% and 64% for predicting no change", "least_change_taken_as_resolved": "26%"}, "refractive index": {"bar": "missed, with an error in a change of 4.1% among films, against a bar of 3.5% and 19% for predicting no change", "least_change_taken_as_resolved": "7%"}, "dielectric constant κ": {"bar": "missed, with an error in a change of 37% (45% among films), against a bar of 15% and 90% for predicting no change", "least_change_taken_as_resolved": "57%"}, "Tauc gap": {"bar": "missed, with an error in a change of 23%, against a bar of 9% and 39% for predicting no change", "least_change_taken_as_resolved": "26%"}, "mean bond length": {"bar": "missed, with an error in a change of 2.7% among films, against a bar of 2% and 22% for predicting no change", "least_change_taken_as_resolved": "4%"}, "mean coordination number": {"bar": "missed, with an error in a change of 13% (15% among films), against a bar of 10% and 69% for predicting no change", "least_change_taken_as_resolved": "17%"}}}, "atoms_in_the_cell": {"Al": 22, "Hf": 14, "O": 65, "Ti": 2}, "density_g_per_cm3": 5.984, "youngs_modulus_gpa": 141.755, "mean_coordination": 5.211, "mean_bond_length_angstrom": 1.945, "formation_energy_ev_per_atom": -3.412, "static_dielectric_constant": 12.836, "refractive_index": 1.894, "tauc_gap_ev": 4.651, "bulk_modulus_gpa": 122.537, "shear_modulus_gpa": 54.221, "electronic_dielectric_constant": 3.502, "hse06_gap_between_levels_at_gamma_ev": 4.119, "failures": [], "structure_from_the_learned_potential": {"cubic_cell_side_angstrom": 10.561, "positions_angstrom": {"Al": [[4.561, 2.835, 7.528], [4.406, 3.609, 0.118], [9.551, 2.583, 7.97], [9.16, 5.723, 8.466], [7.048, 3.753, 9.025], [9.45, 9.797, 7.775], [6.575, 1.557, 0.939], [9.048, 3.442, 0.269], [7.71, 6.059, 6.153], [3.059, 4.296, 5.236], [3.918, 10.303, 7.7], [1.312, 6.006, 10.494], [7.283, 5.555, 1.395], [9.716, 10.218, 4.889], [6.49, 6.633, 8.751], [4.382, 1.85, 2.812], [1.865, 0.242, 1.511], [6.693, 9.839, 9.362], [4.341, 7.812, 10.035], [6.96, 0.482, 3.722], [5.512, 9.426, 1.781], [8.105, 8.068, 3.232]], "Hf": [[1.442, 1.309, 6.825], [1.556, 1.965, 3.807], [0.559, 7.393, 6.01], [9.518, 0.424, 1.052], [6.947, 0.994, 6.719], [5.865, 8.366, 5.481], [9.309, 7.892, 10.522], [1.725, 9.084, 9.25], [5.91, 3.957, 4.386], [2.967, 5.872, 7.871], [3.37, 9.556, 4.341], [4.156, 6.231, 2.55], [0.857, 8.102, 2.755], [0.049, 5.156, 2.462]], "O": [[7.501, 4.708, 5.078], [6.821, 5.261, 10.281], [2.443, 7.385, 10.268], [2.726, 1.596, 2.162], [7.411, 5.123, 7.843], [6.062, 8.211, 9.592], [1.752, 7.469, 7.589], [3.556, 3.084, 3.93], [8.216, 7.149, 9.005], [1.961, 10.103, 7.532], [10.452, 9.181, 1.181], [5.265, 3.397, 9.071], [10.439, 6.375, 9.523], [0.857, 2.669, 8.281], [9.712, 3.43, 6.411], [4.722, 7.895, 1.28], [10.297, 8.92, 8.986], [9.633, 8.943, 3.607], [0.405, 0.805, 2.463], [8.071, 7.166, 1.68], [8.323, 9.825, 10.39], [6.104, 5.198, 2.645], [1.655, 3.142, 5.622], [4.586, 6.407, 8.862], [0.957, 4.411, 0.823], [6.389, 7.105, 6.93], [1.64, 8.447, 4.678], [7.733, 9.903, 7.792], [9.562, 6.085, 6.691], [7.506, 2.668, 10.528], [6.064, 2.078, 3.612], [4.341, 5.341, 4.516], [5.147, 2.506, 1.298], [9.918, 9.045, 6.24], [1.748, 5.556, 5.892], [7.89, 1.045, 2.088], [4.665, 0.015, 2.871], [6.932, 9.346, 2.901], [8.824, 4.562, 1.609], [10.402, 6.253, 4.174], [5.747, 2.625, 6.229], [8.267, 0.64, 4.97], [2.363, 9.361, 2.411], [6.046, 10.342, 5.216], [5.603, 0.309, 8.123], [3.95, 5.066, 0.971], [10.0, 0.877, 7.585], [3.76, 4.285, 6.894], [3.75, 9.271, 9.164], [7.77, 2.349, 7.994], [2.787, 0.751, 4.942], [2.121, 6.371, 2.738], [7.597, 7.401, 4.769], [0.145, 6.818, 1.281], [4.091, 9.12, 6.287], [5.933, 10.538, 0.401], [4.666, 7.953, 3.94], [9.299, 4.033, 9.177], [0.376, 0.868, 5.091], [2.011, 4.879, 9.218], [0.218, 3.596, 3.695], [10.222, 2.143, 0.204], [1.55, 0.13, 10.402], [3.418, 1.517, 7.488], [2.986, 2.633, 10.227]], "Ti": [[1.378, 3.108, 9.969], [0.142, 4.427, 5.446]]}}, "structure_relaxed_by_dft": {"cubic_cell_side_angstrom": 10.547, "positions_angstrom": {"Al": [[4.552, 2.833, 7.531], [4.402, 3.605, 0.112], [9.539, 2.548, 7.994], [9.143, 5.709, 8.437], [7.061, 3.754, 9.025], [9.408, 9.756, 7.779], [6.584, 1.563, 0.942], [9.069, 3.466, 0.287], [7.687, 6.041, 6.135], [3.046, 4.294, 5.248], [3.908, 10.292, 7.7], [1.307, 5.982, 10.479], [7.288, 5.551, 1.401], [9.692, 10.206, 4.888], [6.486, 6.623, 8.742], [4.373, 1.86, 2.801], [1.875, 0.258, 1.503], [6.674, 9.829, 9.336], [4.335, 7.792, 10.032], [6.944, 0.487, 3.711], [5.5, 9.42, 1.773], [8.097, 8.061, 3.224]], "Hf": [[1.437, 1.294, 6.81], [1.54, 1.97, 3.806], [0.564, 7.397, 5.986], [9.527, 0.418, 1.017], [6.929, 0.997, 6.702], [5.879, 8.365, 5.475], [9.287, 7.859, 10.493], [1.721, 9.056, 9.234], [5.884, 3.945, 4.387], [2.966, 5.874, 7.864], [3.384, 9.552, 4.344], [4.152, 6.225, 2.556], [0.848, 8.11, 2.744], [0.107, 5.177, 2.481]], "O": [[7.495, 4.681, 5.069], [6.848, 5.281, 10.26], [2.447, 7.353, 10.24], [2.717, 1.619, 2.16], [7.411, 5.11, 7.822], [6.061, 8.192, 9.596], [1.753, 7.461, 7.574], [3.562, 3.079, 3.946], [8.218, 7.163, 8.93], [1.975, 10.084, 7.532], [10.41, 9.151, 1.181], [5.277, 3.4, 9.064], [10.411, 6.343, 9.514], [0.854, 2.644, 8.279], [9.703, 3.366, 6.416], [4.704, 7.888, 1.289], [10.291, 8.882, 8.964], [9.609, 8.963, 3.592], [0.406, 0.809, 2.45], [8.05, 7.175, 1.668], [8.326, 9.838, 10.312], [6.089, 5.205, 2.642], [1.661, 3.129, 5.639], [4.591, 6.384, 8.861], [0.948, 4.384, 0.817], [6.352, 7.074, 6.911], [1.645, 8.454, 4.664], [7.685, 9.85, 7.731], [9.567, 6.04, 6.657], [7.518, 2.69, 10.539], [6.063, 2.082, 3.593], [4.322, 5.342, 4.517], [5.144, 2.504, 1.289], [9.9, 9.029, 6.232], [1.736, 5.542, 5.889], [7.893, 1.018, 2.085], [4.652, 0.031, 2.85], [6.899, 9.323, 2.925], [8.838, 4.59, 1.62], [10.401, 6.333, 4.141], [5.735, 2.633, 6.223], [8.233, 0.623, 4.981], [2.364, 9.361, 2.401], [5.983, 10.362, 5.191], [5.591, 0.326, 8.127], [3.939, 5.057, 0.968], [9.978, 0.847, 7.592], [3.749, 4.283, 6.9], [3.75, 9.265, 9.176], [7.758, 2.329, 8.008], [2.758, 0.75, 4.948], [2.102, 6.327, 2.723], [7.599, 7.381, 4.763], [0.155, 6.812, 1.263], [4.103, 9.102, 6.296], [5.943, 10.527, 0.402], [4.658, 7.936, 3.946], [9.281, 4.024, 9.158], [0.355, 0.875, 5.08], [2.004, 4.862, 9.198], [0.224, 3.617, 3.722], [10.212, 2.146, 0.182], [1.486, 0.124, 10.395], [3.414, 1.516, 7.472], [3.007, 2.604, 10.185]], "Ti": [[1.396, 3.098, 9.953], [0.129, 4.405, 5.483]]}}, "run_times": ["melt and quench on the learned potential PET-MAD-S 1.6 (with VASP's single points, to correct its pressure), 6 runs (100 to 103 atoms): 8,754 to 9,205 s each on 4 vCPUs (AMD EPYC).", "r²SCAN+rVV10 relaxation in VASP, 6 runs (100 to 103 atoms): 308 to 784 s each on 16 vCPUs (AMD EPYC).", "r²SCAN response to a field in VASP, 4 runs (103 atoms): 957 to 1,699 s each on 16 vCPUs (AMD EPYC, Intel Xeon).", "r²SCAN+rVV10 force constants in VASP, 4 runs (103 atoms): 577 to 1,059 s each on 16 vCPUs (AMD EPYC).", "r²SCAN+rVV10 elastic constants in VASP, 5 runs (100 to 103 atoms): 884 to 3,649 s each on 16 vCPUs (AMD EPYC, Intel Xeon).", "HSE06 levels in VASP, 4 runs (103 atoms): 166 to 227 s each on 16 vCPUs (AMD EPYC).", "r²SCAN optical spectrum in VASP, 4 runs (103 atoms): 490 to 786 s each on 16 vCPUs (AMD EPYC, Intel Xeon).", "r²SCAN+rVV10 elastic constants in VASP, with no result: 1,316 s on 16 vCPUs (AMD EPYC)."]}